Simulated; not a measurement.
{"formula": "Ag3Zn6Ga2", "space_group": "C2/m", "property": "optical response and colour of a metal", "method": {"name": "r²SCAN", "program": "dft", "known_error": "In our tests on 21 metals, its reflectance near 633 nm missed the measured one by 4 percentage points in the median, but by 19 to 28 in copper, TiN and AuAl₂, and in an earlier test by 38 in VN."}, "notes": ["The spectrum is that of independent particles, without local fields or spin–orbit coupling. The free electrons' damping isn't calculated, but taken as 0.1 eV. The transitions between bands are smeared by 0.1 eV, and their lifetimes, which would smooth peaks and dips, are left out.", "A reflectance is a flat surface's at normal incidence, and the colour is that of its mirror reflection in daylight. They and ε are means over polarisations. The film is free-standing and has that mean ε, and the sunlight is AM1.5G. The sphere is far smaller than the wavelength, and a value for a range is a mean over photon energy.", "r²SCAN puts the filled d bands of Ag too high, so any transitions from them begin too low, in a true metal by some tenths of an eV.", "The lowest plasmon is taken as the first energy at which ε₁ rises through zero with an ε₂ under 2, or under 5 if that zero is sharp. The strongest peak of energy loss can lie far higher. Over 8 eV ε₁ often grazes zero, so the plasmon can be many eV wide, and another zero could have counted. Its energy hasn't been tested against measurement."], "structure": {"cell": {"a": 12.261, "b": 2.808, "c": 10.65, "beta": 101.29}, "sites": [["Ag", "2a", 0, 0, 0], ["Ag", "4i", 0.3255, 0, 0.0945], ["Zn", "4i", 0.013, 0, 0.7423], ["Zn", "4i", 0.3307, 0, 0.3424], ["Zn", "4i", 0.3427, 0, 0.8213], ["Ga", "4i", 0.1445, 0, 0.4468]], "relaxed_in": "r²SCAN", "starting_structure": "a calculated one from the Alexandria database"}, "values": {"unscreened_plasma_energy_of_free_electrons_eV": 6.62, "least_unscreened_plasma_energy_over_polarisations_eV": 6.01, "polarisation_of_plasmon_and_onset": "in the direction in which the crystal conducts best", "lowest_plasmon_eV": 11.01, "interband_onset_eV": null, "reflectance_percent": {"450 nm": 82, "550 nm": 81, "633 nm": 81, "650 nm": 81}, "permittivity_at_633_nm": {"ε1": -30, "ε2": 26}, "interband_ε2": {"0.5 eV": 155, "0.75 eV": 114, "1 eV": 72, "1.25 eV": 52, "1.5 eV": 39, "2 eV": 24, "3 eV": 7.9, "5 eV": 2.4}, "plasmonic_quality_−ε1/ε2_at_633_nm": 1.2, "colour_CIELAB": {"L*": 92, "a*": 0, "b*": 0, "C*": 0}, "sunlight_absorbed_by_an_opaque_piece_percent": 18, "daylight_through_a_10_nm_film_percent": 14, "width_of_hyperbolic_range_eV": 0.0, "absorption_of_a_small_sphere_in_water_um2_per_um3": {"400 to 700 nm": 6.7, "700 to 1350 nm": 1.8}, "mean_interband_ε2_from_800_to_2500_nm": 81}, "ground_state": {"method": "r²SCAN", "program": "dft", "energy_above_hull_meV_per_atom": 97, "magnetic_order": "none"}, "notes_on_the_results": {"notes": ["The free electrons' plasma energy is 6.62 eV (7.2 along b, 6.6 at 38° from a and 6.0 at 27° from c). The plasmon is given for light polarised in the direction in which the crystal conducts best. With the transitions between bands, the lowest plasmon lies at 11.01 eV, where that polarisation's ε₁ rises through zero and ε₂, with the free electrons' part, is 1.0.", "For light polarised in the direction in which the crystal conducts best, the ε₂ of the transitions between bands is already over 1 at 0.3 eV, the lowest energy that is looked at, so no onset is given. A clear window, in which it stays under 1 just above the plasmon, is looked for only where the plasmon lies under 5 eV.", "At 633 nm, by axis, ε is −35 + 18i along b, −34 + 30i nearly perpendicular to the ab plane and −22 + 29i at 9° from a. Depending on the polarisation, the reflectance runs from 75 to 86%, a contrast of 11 points.", "The absorption of a small sphere of it in water has no strong, clear peak between 0.5 and 5 eV, but rises to 187 μm² per μm³ by 5 eV. The sphere's plasmon needs ε₁ near −3.5 and a small ε₂."]}, "run_times": {"this_property": ["r²SCAN single point with independent-particle optics (11 atoms, 405 k-points, 133 bands, k·p interpolation between the k-points): 74 s on 16 vCPUs (AMD EPYC)."]}}